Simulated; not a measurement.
{"formula": "LaAuBi", "space_group": "R-3m", "property": "relaxed structure and formation energy", "method": {"name": "r²SCAN+rVV10", "program": "our DFT code"}, "notes": ["A learned potential took the relaxation's first steps, and DFT finished it. No distortion of lower symmetry was looked for, except any that an order of spins or orbitals brings, so the crystal may be unstable against one.", "The hull is built from a list of measured and predicted phases of these elements, in the same method. Most of those were relaxed by a learned potential and then loosely by DFT, which in a few left the potential's cell as it was.", "In our tests the cohesive energies of 22 transition metals missed by 0.4 eV per atom on average, and a compound carries its elements' errors in proportion.", "Without spin–orbit coupling, which lowers free atoms of Tl, Pb, Bi and Po, the cohesive energy is too high.", "The states at the Fermi level are averaged over about 0.1 eV.", "A label such as Bi1 counts that element's sites, in the structure's order.", "The formation energy is relative to double hcp La, fcc Au and rhombohedral Bi."], "structure": {"cell": {"a": 4.936, "c": 24.678}, "sites": [["La", "6c", 0, 0, 0.2419], ["Au", "6c", 0, 0, 0.3757], ["Bi", "3a", 0, 0, 0], ["Bi", "3b", 0, 0, 0.5]], "relaxed_in": "r²SCAN+rVV10", "before_relaxation": {"source": "a calculated one from the Alexandria database", "space_group": "R-3m", "cell": {"a": 4.975, "c": 25.045}, "sites": [["La", "6c", 0, 0, 0.2417], ["Au", "6c", 0, 0, 0.3761], ["Bi", "3a", 0, 0, 0], ["Bi", "3b", 0, 0, 0.5]]}}, "values": {"formation_energy_eV_per_atom": -0.923, "energy_above_hull_meV_per_atom": 59, "cohesive_energy_eV_per_atom": 4.45, "band_gap_eV": 0.0, "states_at_fermi_level_per_eV_per_atom": 0.26, "unenhanced_sommerfeld_coefficient_mJ_per_K2_per_mol_of_atoms": 0.62, "density_g_per_cm3": 10.42, "volume_Å3_per_atom": 28.93, "magnetic_order": "none", "formation_energy_with_spin_orbit_eV_per_atom": -0.908, "band_gap_with_spin_orbit_eV": 0.0, "states_at_fermi_level_with_spin_orbit_per_eV_per_atom": null, "dimensions_of_bonding": 3, "is_polar": false, "nearest_neighbours_Å": {"Au–Bi": 3.04, "La–Au": 3.1}, "neighbours": {"La": "4 Au (3 at 3.10 and 1 at 3.30 Å) and 6 Bi (3 at 3.40 and 3 at 3.63 Å)", "Au": "4 Bi (3 at 3.04 and 1 at 3.07 Å), 4 La (3 at 3.10 and 1 at 3.30 Å) and 3 Au at 3.54 Å", "Bi1": "6 Au at 3.04 Å and 6 La at 3.63 Å", "Bi2": "2 Au at 3.07 Å (180° apart) and 6 La at 3.40 Å"}, "lowest_mixture_of_other_formulas": [{"formula": "La3Au3Bi4", "space_group": "I-43d", "share_of_atoms": 0.556, "formation_energy_eV_per_atom": -0.946, "structure_is_from": "the Materials Project"}, {"formula": "LaAu3", "space_group": "Cmcm", "share_of_atoms": 0.222, "formation_energy_eV_per_atom": -0.751, "structure_is_from": "our own calculations"}, {"formula": "LaBi", "space_group": "Fm-3m", "share_of_atoms": 0.222, "formation_energy_eV_per_atom": -1.305, "structure_is_from": "the Materials Project"}], "energy_above_that_mixture_meV_per_atom": 59}, "notes_on_the_results": {"notes": ["The values with spin–orbit coupling rest on a further run, with no atom moved. All the others leave it out. In our tests on six compounds, our DFT code and VASP differed by 0.01 eV per atom on average in the coupling's effect on the formation energy. Its states at the Fermi level have no value with spin–orbit coupling, since the further runs, on their own k-points, don't agree well enough with the ground state.", "Another structure of this formula, one built by analogy with a form of LaAuSb, in space group P6_3/mmc, lies 29 meV per atom below the crystal. That structure has a formation energy of −0.952 eV per atom and 28.1 Å³ per atom, and is listed with 12 atoms in its primitive cell. On its own mesh of k-points, that structure's gap is zero in r²SCAN+rVV10.", "No lower state came from starting with parallel spins.", "It has no gap, as the valence and conduction bands overlap, by at least 0.23 eV.", "With spin–orbit coupling it has no gap, as the valence and conduction bands overlap by at least 0.17 eV. Without it there is none, as they overlap by at least 0.23 eV. The two overlaps come from different k-points, so a change in them needn't all be the coupling's."], "on_the_method": {"known_error": "On compounds with a large volume per atom in our tests, it missed measured formation enthalpies by 0.06 eV per atom and volumes by 1.7% on average. Its competing phases and elements may have used any of our builds. Put on one zero, their energies agreed within 0.13 meV per atom in nine of ten, but about one magnetic run in fifty ended in another state."}}, "run_times": {"relaxation_and_ground_state": ["The learned potential PET-MAD, first guess at the structure, which DFT may not use (6 atoms): 9 s on 4 vCPUs (AMD EPYC).", "Our DFT code, r²SCAN+rVV10 single point, 5 runs (6 atoms): from 9 s (196 k-points, light settings) to 16 s (500 k-points) on 4 vCPUs (AMD EPYC), summing to 64 s.", "Our DFT code, r²SCAN+rVV10 relaxation (6 atoms, 256 k-points, 6 steps): 7 s on 16 vCPUs (AMD EPYC).", "Our DFT code, r²SCAN+rVV10 single point with band energies, 2 runs (6 atoms, 256 k-points): 9 s (bands at 150 k-points) and 14 s (bands at 525 k-points) on 16 vCPUs (AMD EPYC).", "Our DFT code, r²SCAN+rVV10 single point with band energies, 2 runs (6 atoms, 256 k-points): 15 s (bands at 45 k-points) and 18 s (bands at 70 k-points) on 4 vCPUs (AMD EPYC).", "Our DFT code, r²SCAN+rVV10 single point with density of states (6 atoms, 108 k-points, 864-point k-mesh for the density of states): 23 s on 4 vCPUs (AMD EPYC).", "Our DFT code, r²SCAN+rVV10+SOC single point with density of states (6 atoms, 108 k-points, 864-point k-mesh for the density of states): 37 s on 16 vCPUs (AMD EPYC).", "Our DFT code, r²SCAN+rVV10+SOC single point with band energies (6 atoms, 108 k-points, bands at 10 k-points): 8 s on 16 vCPUs (AMD EPYC).", "Together these used 29 vCPU-minutes."]}}